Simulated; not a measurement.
{"formula": "Ag2Zn", "space_group": "C2/m", "property": "relaxed structure and formation energy", "method": {"name": "r²SCAN", "program": "dft", "known_error": "On alloys and other crystals with few anions or none in our tests, it missed measured formation enthalpies by 0.05 eV per atom and volumes by 1.5% on average. Its competing phases and elements may have used any of our builds. Put on one zero, their energies agreed within 0.13 meV per atom in nine of ten, but about one magnetic run in fifty ended in another state."}, "notes": ["A learned potential took the relaxation's first steps, and DFT finished it. No distortion of lower symmetry was looked for, except any that an order of spins or orbitals brings, so the crystal may be unstable against one.", "The hull is built from a list of measured and predicted phases of these elements, in the same method. Most of those were relaxed by a learned potential and then loosely by DFT, which in a few left the potential's cell as it was.", "In our tests the cohesive energies of 22 transition metals missed by 0.4 eV per atom on average, and a compound carries its elements' errors in proportion.", "The states at the Fermi level are averaged over about 0.1 eV.", "A label such as Ag1 counts that element's sites, in the structure's order.", "The formation energy is relative to fcc Ag and hcp Zn."], "values": {"formation_energy_eV_per_atom": -0.021, "energy_above_hull_meV_per_atom": 16, "cohesive_energy_eV_per_atom": 2.43, "band_gap_eV": 0.0, "states_at_fermi_level_per_eV_per_atom": 0.27, "unenhanced_sommerfeld_coefficient_mJ_per_K2_per_mol_of_atoms": 0.63, "density_g_per_cm3": 9.64, "volume_Å3_per_atom": 16.14, "magnetic_order": "none", "dimensions_of_bonding": 3, "is_polar": false, "nearest_neighbours_Å": {"Zn–Zn": 2.63, "Ag–Zn": 2.71}, "neighbours": {"Ag1": "5 Zn (2 at 2.72, 2 at 2.75 and 1 at 2.84 Å) and 7 Ag at 2.92 to 2.99 Å", "Ag2": "2 Zn at 2.71 Å and 10 Ag at 2.86 to 2.99 Å [cuboctahedron]", "Zn": "4 Zn (2 at 2.63 and 2 at 2.92 Å) and 7 Ag at 2.71 to 2.84 Å"}, "lowest_mixture_of_other_formulas": [{"formula": "Ag6Zn7", "space_group": "R-3m", "share_of_atoms": 0.619, "formation_energy_eV_per_atom": -0.052, "structure_is_from": "Alexandria"}, {"formula": "Ag", "share_of_atoms": 0.381}], "energy_above_that_mixture_meV_per_atom": 10}, "structure": {"cell": {"a": 9.664, "b": 2.923, "c": 7.444, "beta": 112.9}, "sites": [["Ag", "4i", 0.004, 0, 0.2188], ["Ag", "4i", 0.3394, 0, 0.4171], ["Zn", "4i", 0.3139, 0, 0.9065]], "relaxed_in": "r²SCAN", "before_relaxation": {"source": "a calculated one from the Alexandria database", "space_group": "C2/m", "cell": {"a": 9.774, "b": 2.99, "c": 7.507, "beta": 113.37}, "sites": [["Ag", "4i", 0.0029, 0, 0.219], ["Ag", "4i", 0.3384, 0, 0.4168], ["Zn", "4i", 0.3139, 0, 0.9069]]}}, "notes_on_the_results": {"notes": ["The crystal lies 16 meV per atom above another structure of this formula, one from Alexandria in space group P-62m. That structure has a formation energy of −0.038 eV per atom and 16.1 Å³ per atom, and is listed with 9 atoms in its primitive cell. On its own mesh of k-points, that structure's gap is zero in r²SCAN.", "No lower state came from starting with parallel spins."]}, "run_times": {"relaxation_and_ground_state": ["The learned potential PET-MAD, first guess at the structure, which DFT may not use (6 atoms): 18 s on 4 vCPUs (AMD EPYC).", "r²SCAN single point, 5 runs (6 atoms): from 11 s (108 k-points, spin-polarised) to 30 s (972 k-points) on 4 vCPUs (Intel Xeon), summing to 95 s.", "r²SCAN relaxation, 2 runs (6 atoms): 12 s (432 k-points, 5 steps) and 22 s (972 k-points, 6 steps) on 16 vCPUs (Intel Xeon).", "r²SCAN single point with band energies (6 atoms, 432 k-points, bands at 571 k-points): 14 s on 16 vCPUs (Intel Xeon).", "Together these used 20 vCPU-minutes."]}}